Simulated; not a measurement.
{"film": "amorphous In–Ga–Zn oxide (In:Ga:Zn = 3:2:1)", "defect": "one H in an oxygen vacancy", "method": "Plane-wave PAW DFT in VASP 6.6.1, with the potentials In_d, Ga_d_GW, Zn, O and H, at 450 eV, in a periodic amorphous cell of about 72 metal atoms, made self-consistent at the one k-point (¼, ¼, ¼). Each run begins with a rough one in PBEsol, which in a charged cell gives a BRMIX warning, as it starts from neutral atoms. Every run is a single point at a structure that r²SCAN relaxed in our DFT code, in a cell that a learned potential had quenched. A defect's structure is a minimum from a search about one site. It needn't be the lowest there, nor its charge the stable one. The cell has one defect for about 100 O, and a uniform background cancels any charge. Its O are matched to the perfect film's by the least movement, which also names any vacant site, and a distance from the defect is from the nearest of that site and its H. r²SCAN and LAK are meta-GGAs, and HSE06 is a screened hybrid. A shift is a core electron's binding energy, as XPS sees it, less its element's mean in the perfect cell. An initial-state shift has no hole, and is that of the depth of r²SCAN's 1s level, for the metals too. A shift with the hole comes from the cost in total energy of taking an electron from one atom's O 1s, In 3d, Ga 2p or Zn 2p shell and out of the cell, while the valence electrons relax, without spin, and the atoms and the other core electrons are held. That cost less the 1s level's depth is set against its mean over eight O, or two atoms of that metal, drawn at random from the perfect cell, and the difference is added to the initial-state shift. A defect's cell is aligned with the perfect one on the levels of the half of the atoms that lie furthest from the defect. The atoms described are any hydroxyl's O, the nearest metal to any H on metal and, where electrons are trapped, the nearby metal or pair of metals whose spheres gain most s electrons in r²SCAN. Beside an H, those must also match the metals that hold the electrons in our DFT code. If that leaves no O or no metal, the most changed one is added, which is that within 4 Å whose 1s level the defect moves most, up or down. In, Ga and Zn count as bonded to O within 2.65, 2.35 and 2.5 Å, and to H within 2.45, 2.2 and 2.25, and H to O within 1.3.", "film's_making": "The film is modelled by 8 cubic, periodic and stoichiometric cells of 174 atoms, with no surface and no hydrogen of their own. A learned potential cooled each from a melt, at 10 K/ps from 1,900 to 700 K, at no pressure. r²SCAN relaxed the cells to zero pressure, though a cube keeps a shear stress of about 1 GPa, and aged them: it put a vacancy (neutral, and +2) or a proton at each O, or a hydride beside each metal atom, relaxed, undid that and relaxed again, and kept any form that was over 0.04 eV lower with no O–O or metal–metal bond. A wider search can still find lower ones. A sputtered or ALD film isn't made so, and its structure may differ.", "known_errors": "An initial-state shift can have the wrong sign beside a defect: in our first 450 or so defects, r²SCAN's hole added 0.4 to 1.0 eV at a hydroxyl, and took 0.3 to 1.0 eV from a metal with trapped electrons, 0.2 ± 0.1 from a hydride's metal and 0.1 ± 0.2 from an O beside a vacancy. Beside a charged defect that was alone, with no free carriers, the shifts would be roughly 0.2 eV higher for each positive charge and lower for each negative one, which can be 100% of them, and that isn't added. The few drawn atoms leave the zero of the shifts with a hole unsure by about 0.04 eV, or 8% of a shift of 0.5 eV. In five defects' cells, a cutoff of 600 eV or four k-points moved r²SCAN's shifts by at most 0.01 eV, or 2% of their mean size. Between gases, such shifts were within about 5% of those of PySCF with all electrons, though each metal had only two or three gases. No larger cell was tried, and no second code has repeated a film.", "lab_check": "Against hydroxyls' measured O 1s shifts in eight crystalline hydroxides and oxyhydroxides, r²SCAN's were 14% (0.16 eV) off on average, mostly too small, which passes our bar of 25%. LAK's and HSE06's were 12% off. In amorphous InGaZnO₄, ZnGa₂O₄ and ZnAl₂O₄, seven separations of O 1s from a metal's line, less the same in that metal's own oxide, were 92% (0.23 eV) off in r²SCAN, which misses that bar, though the sources themselves scatter by 0.1 to 0.3 eV. The shifts of metal–metal bonds in GaSe and InSe had the right sign and were 33% too small, but are too few for a test. No shift at a vacancy or a hydride was checked.", "series": "XPS shifts: single H atoms in oxygen vacancies in amorphous In–Ga–Zn oxide (In:Ga:Zn = 3:2:1)", "cell": {"name": "cell 4, site 78", "atoms_with_no_defect": "In36 Ga24 Zn12 O102", "side_Å": 13.03, "film's_density_g/cm³": 6.15}, "charge": "+1", "hydrogen_is": "H on metal", "metals_about_the_vacant_site_in_the_perfect_film": "InGa2Zn", "atoms_within_4_Å_of_the_defect_or_described_below,_by_their_numbers_in_this_cell,_xyz_in_Å": "the vacant site: -0.31 0.29 -0.02; H 173: 0.00 0.00 0.00; Ga 53: 1.08 0.76 0.95; In 27: 0.21 -0.16 -1.95; O 83: -0.03 2.35 0.94; O 157: 2.20 -1.01 0.88; O 148: 0.27 1.95 -1.93; O 134: 0.58 -2.29 -1.18; Ga 51: -1.11 2.73 -0.64; O 125: -2.60 1.65 -0.48; O 72: 0.64 0.24 2.69; O 97: -1.74 -1.00 -2.02; Ga 55: 1.11 -2.50 0.59; Zn 62: -0.78 -1.06 2.68; O 86: 2.64 1.64 0.39; O 76: 2.33 -0.20 -2.09; O 112: -0.21 -2.65 1.85; Zn 64: -3.05 0.39 -1.84; Ga 44: -1.13 -2.72 -1.74; O 77: -2.56 -0.43 2.64; Zn 66: -1.05 2.76 2.58; In 30: 2.44 2.50 -1.60; In 15: 3.82 -0.28 -0.59", "atoms": [{"line": "O 1s of atom 77", "is": "the most changed O within 4 Å", "neighbours_(and_how_many_O_each_metal_has)": "Zn at 1.89 Å (4 O), In at 2.02 Å (4 O), In at 2.11 Å (5 O)", "from_the_defect_Å": 3.56, "in_the_perfect_film": "Zn at 1.88 Å (4 O), In at 2.02 Å (5 O), In at 2.07 Å (5 O)", "moved_from_there_Å": 0.16, "initial-state_shift_in_r²SCAN_eV": 0.13, "of_which_the_change_from_the_perfect_film_eV": 0.34, "shift_with_the_hole_eV": {"r²SCAN": 0.07, "LAK": 0.07, "HSE06": 0.09}}, {"line": "Ga 2p of atom 53", "is": "the nearest metal to an H on metal", "neighbours": "O at 1.86, 1.88, 1.94 and 2.10 Å; H at 1.63 Å; nearest metal Zn at 3.12 Å", "from_the_defect_Å": 1.63, "in_the_perfect_film": "O at 1.86, 1.87, 1.88, 2.04 and 2.05 Å; nearest metal Zn at 2.81 Å", "moved_from_there_Å": 0.28, "initial-state_shift_in_r²SCAN_eV": 0.21, "of_which_the_change_from_the_perfect_film_eV": 0.14, "shift_with_the_hole_eV": {"r²SCAN": 0.0, "LAK": 0.04, "HSE06": 0.0}}], "other_atoms_within_4_Å": {"columns": "the atom (and its neighbours), its distance from the defect in Å, its initial-state shift in r²SCAN, and the change in that from the perfect film, in eV", "rows": ["In 27 (5 O and 1 H, was 6 O) 1.96 0.42 0.45", "O 83 (InGa2Zn) 2.28 0.35 0.27", "O 157 (In2Ga2) 2.58 0.41 -0.03", "O 148 (In3Ga) 2.60 0.61 0.07", "O 134 (InGa2) 2.64 0.35 0.04", "Ga 51 (5 O) 2.64 0.26 0.15", "O 125 (InGaZn) 2.70 -0.38 -0.01", "O 72 (InGaZn, was InGaZn2) 2.77 0.33 0.03", "O 97 (InGaZn) 2.78 0.05 0.23", "Ga 55 (4 O) 2.80 -0.24 -0.04", "Zn 62 (4 O) 2.98 0.26 0.31", "O 86 (In2GaZn) 3.13 0.28 -0.13", "O 76 (In2Ga) 3.14 -0.09 0.03", "O 112 (InGaZn) 3.24 -0.20 0.17", "Zn 64 (4 O) 3.29 0.13 -0.08", "Ga 44 (4 O) 3.42 -0.01 0.08", "Zn 66 (4 O, was 5 O) 3.66 0.53 0.39", "In 30 (5 O) 3.84 0.59 -0.24", "In 15 (7 O) 3.88 0.17 -0.09"]}, "initial-state_shifts_in_r²SCAN_of_the_cell's_101_O": {"mean_change_from_the_perfect_film_of_the_11_within_4_Å_eV": 0.09, "greatest_eV": {"here": 0.94, "at_the_same_sites_in_the_perfect_film": 0.91}, "number_over_+0.8_eV": {"here": 1, "at_the_same_sites_in_the_perfect_film": 1}}, "rough_addition_to_the_shifts_beside_the_defect_if_it_were_alone,_with_no_background_or_free_carriers,_as_a_point_charge_in_the_film's_calculated_static_permittivity_eV": 0.18, "mean_seconds_for_one_hole_on_16_vCPUs,_with_the_last_two_starting_from_r²SCAN's_orbitals": {"the start in PBEsol": 230, "r²SCAN": 352, "LAK": 444, "HSE06": 2446}, "run_times": ["r²SCAN ground state, with core levels and field gradients, in VASP, 2 runs (174 atoms): 548 to 648 s each on 16 vCPUs (AMD EPYC).", "single points with a core hole in r²SCAN, then LAK, then HSE06, in VASP, 2 runs (174 atoms): 2,830 to 4,115 s each on 16 vCPUs (AMD EPYC, Intel Xeon).", "LAK ground state, with core levels and field gradients, in VASP (174 atoms): 919 s on 16 vCPUs (AMD EPYC).", "HSE06 ground state, with core levels and field gradients, in VASP (174 atoms): 3,767 s on 16 vCPUs (AMD EPYC)."]}